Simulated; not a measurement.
{"series": "the O vacancy in a stack of amorphous HfO₂ on monolayer WS₂, by its depth at interface 1, monolayer WS₂ under amorphous HfO₂", "what_changes": "its depth, and with it the local bonds and strain, and the potential of any built-in field, which in a glass is an accident of this small cell", "about": "These values are gathered from the members' own records, and the series may have further members that aren't given here. A pair of members is compared in the methods that have both. The methods disagree on it if two put it in opposite orders, each by more than any stated margin, and it's otherwise too close to tell if one is within that margin. Signs are counted likewise. A percentage is null where the mean size is within the margin. Agreement between methods doesn't show that they're right.", "quantities": [{"quantity": "the level +2/+1, in eV over the valence edge of monolayer WS₂", "methods_and_checks": ["Plane-wave PAW DFT, with waves that fade out about a cutoff of 510 eV and end at 561, the one k-point (¼, ¼, ¼) and 0.01 eV of Gaussian smearing. The meta-GGA r²SCAN and the screened hybrid HSE06 each relaxed all the atoms, at a fixed lattice. In this stack r²SCAN has rVV10 and HSE06 has D3(BJ), and the others have no dispersion. In the model that corrects for periodic images, the sheet has its bulk crystal's permittivities over one layer's spacing, and a further 0.6 Å of vacuum, with smoothed edges, parts it from the insulator on each side. That width was fitted to the far atoms' potentials in 58 charged states of such stacks with glasses, and in five with h-BN. Each cell is a periodic stack of 200 to 350 atoms or so, and a charge's images are corrected for in a model of layered dielectrics. Each charge has the lowest form that a search found near that site with the charge kept at the defect. Where a level lies outside the stack's gap, one of its charges is only metastable, and may lie several eV over a form that gives its carrier to the bands. A layer's band edges are calculated apart, in the same functional on a k-mesh, and lined up by the potential at its inner atoms. They are the bulk material's, and lack a thin layer's confinement, though a monolayer's are those of the lone sheet. A crystal's have r²SCAN's shift from spin–orbit coupling, which nothing else has, and a glass's lie in the tails of its bands. Against 10 measured levels of dangling bonds at Si and SiC under SiO₂, HSE06 was 0.58 eV off on average (28% of the gap). That failed our check, as it did no better between like cases than predicting no change. On Si its +1/0 levels were on average 0.31 eV too low (28%), and its 0/−1 levels 0.13 eV too high (12%). On SiC those of a C adatom over a second-layer C, which may not be the measured centre, were 2.01 eV too high (62%). Against 46 measured levels of main-group defects in bulk crystals, placed in the middle of such stacks' channels, HSE06 gave a value for 43, and was 0.13 eV off on average (7% of the gap). That missed our marks, but beat predicting no change between like cases. Against 24 measured levels of transition metals placed likewise, HSE06 was 0.18 eV off on average (13% of the gap). That passed our check. Against 9 measured levels in insulators, which are less surely assigned, HSE06 gave a value for 7, and was 0.54 eV off on average (8% of the insulator's calculated gap), mostly too low. That missed our marks, but beat predicting no change between like cases. Against 36 measured valence offsets at insulators, HSE06 was 0.73 eV off on average (36% of their size), mostly too low. That missed our marks, but beat predicting no change between like cases. HSE06's isotropic hyperfine couplings were a median of 22% from 9 measured ones. That missed our marks, but beat predicting no change between like cases. No vacancy was annealed. An ionic glass can close up around an ionised one, so charge +2 may reach lower forms, which would raise its levels. In two bulk cells of amorphous IGZO, anneals gained 0.5 to 0.9 eV, though much of that may have been the glass's own ageing."], "members": [{"member": "1.1 Å into the amorphous HfO₂ from interface 1, monolayer WS₂ under amorphous HfO₂ (at O160, which was bonded to two Hf)", "note": "In HSE06's charge +2 every held start rebonded, so that the defect left the site at which it was made, or spread into the glass. A level to a charge that stayed includes that rearrangement, which needn't be undone when the carrier returns.", "HSE06": 3.5, "HISS": 3.65, "TASK": 3.73, "r²SCAN": 3.07}, {"member": "3.2 Å into the amorphous HfO₂ from interface 1, monolayer WS₂ under amorphous HfO₂ (at O166, which was bonded to three Hf)", "HSE06": 1.69, "HISS": 1.76, "TASK": 1.67, "r²SCAN": 1.37}, {"member": "4.2 Å into the amorphous HfO₂ from interface 1, monolayer WS₂ under amorphous HfO₂ (at O129, which was bonded to three Hf)", "note": "In HSE06 these two charges are never the lowest together.", "HSE06": 2.3, "HISS": 2.46, "TASK": 2.39, "r²SCAN": 1.95}, {"member": "5.2 Å into the amorphous HfO₂ from interface 1, monolayer WS₂ under amorphous HfO₂ (at O172, which was bonded to four Hf)", "note": "In HSE06 these two charges are never the lowest together. In HSE06 these atoms have left their sites in the clean stack, by up to 1.7 Å: in charge +2, O132. The energies and levels of such a charge include that rearrangement. In HSE06's charge +2 the stack has rebonded well beyond the defect, and an atom over 5 Å away has moved by over 1 Å. Its energy and levels include that rearrangement. In HSE06's charge +2 the atoms that have moved or rebonded reach nearly or right across the cell, so that form may need its own periodic images. ", "HSE06": 3.84, "HISS": 4.07, "TASK": 4.41, "r²SCAN": 3.44}, {"member": "6.1 Å into the amorphous HfO₂ from interface 1, monolayer WS₂ under amorphous HfO₂ (at O159, which was bonded to three Hf)", "note": "In HSE06 these two charges are never the lowest together. In charge +2 the atoms ended in different forms in HSE06 and r²SCAN, so part of their difference is one of structure. In HSE06's charge +2 the stack has rebonded well beyond the defect, and an atom over 5 Å away has moved by over 1 Å. Its energy and levels include that rearrangement. In HSE06's charge +2 the atoms that have moved or rebonded reach nearly or right across the cell, so that form may need its own periodic images. ", "HSE06": 2.8, "HISS": 2.95, "TASK": 3.0, "r²SCAN": 2.31}], "agreement": {"margin": 0.05, "HISS against HSE06": {"on_each_member's_sign": {"agree": 5, "disagree": 0}, "on_each_pair's_order": {"agree": 10, "disagree": 0}, "mean_difference": 0.152, "mean_absolute_difference_as_percent_of_the_mean_size": 5.4, "mean_absolute_difference_in_changes_between_members_as_percent_of_their_mean_size": 6.0}, "TASK against HSE06": {"on_each_member's_sign": {"agree": 5, "disagree": 0}, "on_each_pair's_order": {"agree": 10, "disagree": 0}, "mean_difference": 0.214, "mean_absolute_difference_as_percent_of_the_mean_size": 7.9, "mean_absolute_difference_in_changes_between_members_as_percent_of_their_mean_size": 24.0}, "r²SCAN against HSE06": {"on_each_member's_sign": {"agree": 5, "disagree": 0}, "on_each_pair's_order": {"agree": 10, "disagree": 0}, "mean_difference": -0.398, "mean_absolute_difference_as_percent_of_the_mean_size": 14.1, "mean_absolute_difference_in_changes_between_members_as_percent_of_their_mean_size": 7.6}}}, {"quantity": "the formation energy of charge +2, in eV, with atoms exchanged with their elements and the Fermi level at the valence edge of monolayer WS₂", "methods_and_checks": ["Plane-wave PAW DFT, with waves that fade out about a cutoff of 510 eV and end at 561, the one k-point (¼, ¼, ¼) and 0.01 eV of Gaussian smearing. The meta-GGA r²SCAN and the screened hybrid HSE06 each relaxed all the atoms, at a fixed lattice. In this stack r²SCAN has rVV10 and HSE06 has D3(BJ), and the others have no dispersion. In the model that corrects for periodic images, the sheet has its bulk crystal's permittivities over one layer's spacing, and a further 0.6 Å of vacuum, with smoothed edges, parts it from the insulator on each side. That width was fitted to the far atoms' potentials in 58 charged states of such stacks with glasses, and in five with h-BN. Each cell is a periodic stack of 200 to 350 atoms or so, and a charge's images are corrected for in a model of layered dielectrics. Each charge has the lowest form that a search found near that site with the charge kept at the defect. Where a level lies outside the stack's gap, one of its charges is only metastable, and may lie several eV over a form that gives its carrier to the bands. A layer's band edges are calculated apart, in the same functional on a k-mesh, and lined up by the potential at its inner atoms. They are the bulk material's, and lack a thin layer's confinement, though a monolayer's are those of the lone sheet. A crystal's have r²SCAN's shift from spin–orbit coupling, which nothing else has, and a glass's lie in the tails of its bands. Against 10 measured levels of dangling bonds at Si and SiC under SiO₂, HSE06 was 0.58 eV off on average (28% of the gap). That failed our check, as it did no better between like cases than predicting no change. On Si its +1/0 levels were on average 0.31 eV too low (28%), and its 0/−1 levels 0.13 eV too high (12%). On SiC those of a C adatom over a second-layer C, which may not be the measured centre, were 2.01 eV too high (62%). Against 46 measured levels of main-group defects in bulk crystals, placed in the middle of such stacks' channels, HSE06 gave a value for 43, and was 0.13 eV off on average (7% of the gap). That missed our marks, but beat predicting no change between like cases. Against 24 measured levels of transition metals placed likewise, HSE06 was 0.18 eV off on average (13% of the gap). That passed our check. Against 9 measured levels in insulators, which are less surely assigned, HSE06 gave a value for 7, and was 0.54 eV off on average (8% of the insulator's calculated gap), mostly too low. That missed our marks, but beat predicting no change between like cases. Against 36 measured valence offsets at insulators, HSE06 was 0.73 eV off on average (36% of their size), mostly too low. That missed our marks, but beat predicting no change between like cases. HSE06's isotropic hyperfine couplings were a median of 22% from 9 measured ones. That missed our marks, but beat predicting no change between like cases. No vacancy was annealed. An ionic glass can close up around an ionised one, so charge +2 may reach lower forms, which would raise its levels. In two bulk cells of amorphous IGZO, anneals gained 0.5 to 0.9 eV, though much of that may have been the glass's own ageing."], "members": [{"member": "1.1 Å into the amorphous HfO₂ from interface 1, monolayer WS₂ under amorphous HfO₂ (at O160, which was bonded to two Hf)", "note": "In HSE06's charge +2 every held start rebonded, so that the defect left the site at which it was made, or spread into the glass. A level to a charge that stayed includes that rearrangement, which needn't be undone when the carrier returns.", "HSE06": 0.01, "HISS": -0.25, "r²SCAN": 0.8}, {"member": "2.1 Å into the amorphous HfO₂ from interface 1, monolayer WS₂ under amorphous HfO₂ (at O124, which was bonded to three Hf)", "HSE06": 0.53, "HISS": 0.34, "r²SCAN": 1.34}, {"member": "3.2 Å into the amorphous HfO₂ from interface 1, monolayer WS₂ under amorphous HfO₂ (at O166, which was bonded to three Hf)", "HSE06": 2.08, "HISS": 1.96, "r²SCAN": 2.86}, {"member": "4.2 Å into the amorphous HfO₂ from interface 1, monolayer WS₂ under amorphous HfO₂ (at O129, which was bonded to three Hf)", "HSE06": 1.64, "HISS": 1.48, "r²SCAN": 2.44}, {"member": "5.2 Å into the amorphous HfO₂ from interface 1, monolayer WS₂ under amorphous HfO₂ (at O172, which was bonded to four Hf)", "note": "In HSE06 these atoms have left their sites in the clean stack, by up to 1.7 Å: in charge +2, O132. The energies and levels of such a charge include that rearrangement. In HSE06's charge +2 the stack has rebonded well beyond the defect, and an atom over 5 Å away has moved by over 1 Å. Its energy and levels include that rearrangement. In HSE06's charge +2 the atoms that have moved or rebonded reach nearly or right across the cell, so that form may need its own periodic images. ", "HSE06": 0.22, "HISS": 0.0, "r²SCAN": 1.08}, {"member": "6.1 Å into the amorphous HfO₂ from interface 1, monolayer WS₂ under amorphous HfO₂ (at O159, which was bonded to three Hf)", "note": "In charge +2 the atoms ended in different forms in HSE06 and r²SCAN, so part of their difference is one of structure. In HSE06's charge +2 the stack has rebonded well beyond the defect, and an atom over 5 Å away has moved by over 1 Å. Its energy and levels include that rearrangement. In HSE06's charge +2 the atoms that have moved or rebonded reach nearly or right across the cell, so that form may need its own periodic images. ", "HSE06": 1.08, "HISS": 0.89, "r²SCAN": 2.04}], "agreement": {"margin": 0.05, "all methods": {"on_each_member's_sign": {"agree": 4, "disagree": 1, "too_close_to_tell": 1}, "on_each_pair's_order": {"agree": 15, "disagree": 0}}, "HISS against HSE06": {"on_each_member's_sign": {"agree": 4, "disagree": 0, "too_close_to_tell": 2}, "on_each_pair's_order": {"agree": 15, "disagree": 0}, "mean_difference": -0.19, "mean_absolute_difference_as_percent_of_the_mean_size": 20.5, "mean_absolute_difference_in_changes_between_members_as_percent_of_their_mean_size": 5.8}, "r²SCAN against HSE06": {"on_each_member's_sign": {"agree": 5, "disagree": 0, "too_close_to_tell": 1}, "on_each_pair's_order": {"agree": 15, "disagree": 0}, "mean_difference": 0.833, "mean_absolute_difference_as_percent_of_the_mean_size": 89.9, "mean_absolute_difference_in_changes_between_members_as_percent_of_their_mean_size": 7.4}}}, {"quantity": "the formation energy of charge +1, in eV, with atoms exchanged with their elements and the Fermi level at the valence edge of monolayer WS₂", "methods_and_checks": ["Plane-wave PAW DFT, with waves that fade out about a cutoff of 510 eV and end at 561, the one k-point (¼, ¼, ¼) and 0.01 eV of Gaussian smearing. The meta-GGA r²SCAN and the screened hybrid HSE06 each relaxed all the atoms, at a fixed lattice. In this stack r²SCAN has rVV10 and HSE06 has D3(BJ), and the others have no dispersion. In the model that corrects for periodic images, the sheet has its bulk crystal's permittivities over one layer's spacing, and a further 0.6 Å of vacuum, with smoothed edges, parts it from the insulator on each side. That width was fitted to the far atoms' potentials in 58 charged states of such stacks with glasses, and in five with h-BN. Each cell is a periodic stack of 200 to 350 atoms or so, and a charge's images are corrected for in a model of layered dielectrics. Each charge has the lowest form that a search found near that site with the charge kept at the defect. Where a level lies outside the stack's gap, one of its charges is only metastable, and may lie several eV over a form that gives its carrier to the bands. A layer's band edges are calculated apart, in the same functional on a k-mesh, and lined up by the potential at its inner atoms. They are the bulk material's, and lack a thin layer's confinement, though a monolayer's are those of the lone sheet. A crystal's have r²SCAN's shift from spin–orbit coupling, which nothing else has, and a glass's lie in the tails of its bands. Against 10 measured levels of dangling bonds at Si and SiC under SiO₂, HSE06 was 0.58 eV off on average (28% of the gap). That failed our check, as it did no better between like cases than predicting no change. On Si its +1/0 levels were on average 0.31 eV too low (28%), and its 0/−1 levels 0.13 eV too high (12%). On SiC those of a C adatom over a second-layer C, which may not be the measured centre, were 2.01 eV too high (62%). Against 46 measured levels of main-group defects in bulk crystals, placed in the middle of such stacks' channels, HSE06 gave a value for 43, and was 0.13 eV off on average (7% of the gap). That missed our marks, but beat predicting no change between like cases. Against 24 measured levels of transition metals placed likewise, HSE06 was 0.18 eV off on average (13% of the gap). That passed our check. Against 9 measured levels in insulators, which are less surely assigned, HSE06 gave a value for 7, and was 0.54 eV off on average (8% of the insulator's calculated gap), mostly too low. That missed our marks, but beat predicting no change between like cases. Against 36 measured valence offsets at insulators, HSE06 was 0.73 eV off on average (36% of their size), mostly too low. That missed our marks, but beat predicting no change between like cases. HSE06's isotropic hyperfine couplings were a median of 22% from 9 measured ones. That missed our marks, but beat predicting no change between like cases. No vacancy was annealed. An ionic glass can close up around an ionised one, so charge +2 may reach lower forms, which would raise its levels. In two bulk cells of amorphous IGZO, anneals gained 0.5 to 0.9 eV, though much of that may have been the glass's own ageing."], "members": [{"member": "1.1 Å into the amorphous HfO₂ from interface 1, monolayer WS₂ under amorphous HfO₂ (at O160, which was bonded to two Hf)", "note": "In HSE06's charge +2 every held start rebonded, so that the defect left the site at which it was made, or spread into the glass. A level to a charge that stayed includes that rearrangement, which needn't be undone when the carrier returns.", "HSE06": 3.51, "HISS": 3.4, "r²SCAN": 3.87}, {"member": "3.2 Å into the amorphous HfO₂ from interface 1, monolayer WS₂ under amorphous HfO₂ (at O166, which was bonded to three Hf)", "HSE06": 3.77, "HISS": 3.72, "r²SCAN": 4.23}, {"member": "4.2 Å into the amorphous HfO₂ from interface 1, monolayer WS₂ under amorphous HfO₂ (at O129, which was bonded to three Hf)", "HSE06": 3.94, "HISS": 3.95, "r²SCAN": 4.39}, {"member": "5.2 Å into the amorphous HfO₂ from interface 1, monolayer WS₂ under amorphous HfO₂ (at O172, which was bonded to four Hf)", "note": "In HSE06 these atoms have left their sites in the clean stack, by up to 1.7 Å: in charge +2, O132. The energies and levels of such a charge include that rearrangement. In HSE06's charge +2 the stack has rebonded well beyond the defect, and an atom over 5 Å away has moved by over 1 Å. Its energy and levels include that rearrangement. In HSE06's charge +2 the atoms that have moved or rebonded reach nearly or right across the cell, so that form may need its own periodic images. ", "HSE06": 4.05, "HISS": 4.08, "r²SCAN": 4.52}, {"member": "6.1 Å into the amorphous HfO₂ from interface 1, monolayer WS₂ under amorphous HfO₂ (at O159, which was bonded to three Hf)", "note": "In charge +2 the atoms ended in different forms in HSE06 and r²SCAN, so part of their difference is one of structure. In HSE06's charge +2 the stack has rebonded well beyond the defect, and an atom over 5 Å away has moved by over 1 Å. Its energy and levels include that rearrangement. In HSE06's charge +2 the atoms that have moved or rebonded reach nearly or right across the cell, so that form may need its own periodic images. ", "HSE06": 3.88, "HISS": 3.84, "r²SCAN": 4.35}], "agreement": {"margin": 0.05, "all methods": {"on_each_member's_sign": {"agree": 5, "disagree": 0}, "on_each_pair's_order": {"agree": 9, "disagree": 0, "too_close_to_tell": 1}}, "HISS against HSE06": {"on_each_member's_sign": {"agree": 5, "disagree": 0}, "on_each_pair's_order": {"agree": 10, "disagree": 0}, "mean_difference": -0.032, "mean_absolute_difference_as_percent_of_the_mean_size": 1.3, "mean_absolute_difference_in_changes_between_members_as_percent_of_their_mean_size": 27.2}, "r²SCAN against HSE06": {"on_each_member's_sign": {"agree": 5, "disagree": 0}, "on_each_pair's_order": {"agree": 9, "disagree": 0, "too_close_to_tell": 1}, "mean_difference": 0.442, "mean_absolute_difference_as_percent_of_the_mean_size": 11.5, "mean_absolute_difference_in_changes_between_members_as_percent_of_their_mean_size": 19.2}}}, {"quantity": "the level +1/0, in eV over the valence edge of monolayer WS₂", "methods_and_checks": ["Plane-wave PAW DFT, with waves that fade out about a cutoff of 510 eV and end at 561, the one k-point (¼, ¼, ¼) and 0.01 eV of Gaussian smearing. The meta-GGA r²SCAN and the screened hybrid HSE06 each relaxed all the atoms, at a fixed lattice. In this stack r²SCAN has rVV10 and HSE06 has D3(BJ), and the others have no dispersion. In the model that corrects for periodic images, the sheet has its bulk crystal's permittivities over one layer's spacing, and a further 0.6 Å of vacuum, with smoothed edges, parts it from the insulator on each side. That width was fitted to the far atoms' potentials in 58 charged states of such stacks with glasses, and in five with h-BN. Each cell is a periodic stack of 200 to 350 atoms or so, and a charge's images are corrected for in a model of layered dielectrics. Each charge has the lowest form that a search found near that site with the charge kept at the defect. Where a level lies outside the stack's gap, one of its charges is only metastable, and may lie several eV over a form that gives its carrier to the bands. A layer's band edges are calculated apart, in the same functional on a k-mesh, and lined up by the potential at its inner atoms. They are the bulk material's, and lack a thin layer's confinement, though a monolayer's are those of the lone sheet. A crystal's have r²SCAN's shift from spin–orbit coupling, which nothing else has, and a glass's lie in the tails of its bands. Against 10 measured levels of dangling bonds at Si and SiC under SiO₂, HSE06 was 0.58 eV off on average (28% of the gap). That failed our check, as it did no better between like cases than predicting no change. On Si its +1/0 levels were on average 0.31 eV too low (28%), and its 0/−1 levels 0.13 eV too high (12%). On SiC those of a C adatom over a second-layer C, which may not be the measured centre, were 2.01 eV too high (62%). Against 46 measured levels of main-group defects in bulk crystals, placed in the middle of such stacks' channels, HSE06 gave a value for 43, and was 0.13 eV off on average (7% of the gap). That missed our marks, but beat predicting no change between like cases. Against 24 measured levels of transition metals placed likewise, HSE06 was 0.18 eV off on average (13% of the gap). That passed our check. Against 9 measured levels in insulators, which are less surely assigned, HSE06 gave a value for 7, and was 0.54 eV off on average (8% of the insulator's calculated gap), mostly too low. That missed our marks, but beat predicting no change between like cases. Against 36 measured valence offsets at insulators, HSE06 was 0.73 eV off on average (36% of their size), mostly too low. That missed our marks, but beat predicting no change between like cases. HSE06's isotropic hyperfine couplings were a median of 22% from 9 measured ones. That missed our marks, but beat predicting no change between like cases. No vacancy was annealed. An ionic glass can close up around an ionised one, so charge +2 may reach lower forms, which would raise its levels. In two bulk cells of amorphous IGZO, anneals gained 0.5 to 0.9 eV, though much of that may have been the glass's own ageing."], "members": [{"member": "3.2 Å into the amorphous HfO₂ from interface 1, monolayer WS₂ under amorphous HfO₂ (at O166, which was bonded to three Hf)", "HSE06": 2.64, "HISS": 2.83, "TASK": 2.81, "r²SCAN": 2.38}, {"member": "4.2 Å into the amorphous HfO₂ from interface 1, monolayer WS₂ under amorphous HfO₂ (at O129, which was bonded to three Hf)", "note": "In HSE06 these two charges are never the lowest together.", "HSE06": 2.28, "HISS": 2.45, "TASK": 2.45, "r²SCAN": 2.02}, {"member": "5.2 Å into the amorphous HfO₂ from interface 1, monolayer WS₂ under amorphous HfO₂ (at O172, which was bonded to four Hf)", "note": "In HSE06 these two charges are never the lowest together. In HSE06 these atoms have left their sites in the clean stack, by up to 1.7 Å: in charge +2, O132. The energies and levels of such a charge include that rearrangement. In HSE06's charge +2 the stack has rebonded well beyond the defect, and an atom over 5 Å away has moved by over 1 Å. Its energy and levels include that rearrangement. In HSE06's charge +2 the atoms that have moved or rebonded reach nearly or right across the cell, so that form may need its own periodic images. ", "HSE06": 2.14, "HISS": 2.33, "TASK": 2.28, "r²SCAN": 1.88}, {"member": "6.1 Å into the amorphous HfO₂ from interface 1, monolayer WS₂ under amorphous HfO₂ (at O159, which was bonded to three Hf)", "note": "In HSE06 these two charges are never the lowest together. In charge +2 the atoms ended in different forms in HSE06 and r²SCAN, so part of their difference is one of structure. In HSE06's charge +2 the stack has rebonded well beyond the defect, and an atom over 5 Å away has moved by over 1 Å. Its energy and levels include that rearrangement. In HSE06's charge +2 the atoms that have moved or rebonded reach nearly or right across the cell, so that form may need its own periodic images. ", "HSE06": 2.73, "HISS": 2.96, "TASK": 2.9, "r²SCAN": 2.43}], "agreement": {"margin": 0.05, "HISS against HSE06": {"on_each_member's_sign": {"agree": 4, "disagree": 0}, "on_each_pair's_order": {"agree": 6, "disagree": 0}, "mean_difference": 0.195, "mean_absolute_difference_as_percent_of_the_mean_size": 8.0, "mean_absolute_difference_in_changes_between_members_as_percent_of_their_mean_size": 8.5}, "TASK against HSE06": {"on_each_member's_sign": {"agree": 4, "disagree": 0}, "on_each_pair's_order": {"agree": 6, "disagree": 0}, "mean_difference": 0.162, "mean_absolute_difference_as_percent_of_the_mean_size": 6.6, "mean_absolute_difference_in_changes_between_members_as_percent_of_their_mean_size": 4.2}, "r²SCAN against HSE06": {"on_each_member's_sign": {"agree": 4, "disagree": 0}, "on_each_pair's_order": {"agree": 5, "disagree": 0, "too_close_to_tell": 1}, "mean_difference": -0.27, "mean_absolute_difference_as_percent_of_the_mean_size": 11.0, "mean_absolute_difference_in_changes_between_members_as_percent_of_their_mean_size": 5.6}}}, {"quantity": "the formation energy of charge 0, in eV, with atoms exchanged with their elements", "methods_and_checks": ["Plane-wave PAW DFT, with waves that fade out about a cutoff of 510 eV and end at 561, the one k-point (¼, ¼, ¼) and 0.01 eV of Gaussian smearing. The meta-GGA r²SCAN and the screened hybrid HSE06 each relaxed all the atoms, at a fixed lattice. In this stack r²SCAN has rVV10 and HSE06 has D3(BJ), and the others have no dispersion. In the model that corrects for periodic images, the sheet has its bulk crystal's permittivities over one layer's spacing, and a further 0.6 Å of vacuum, with smoothed edges, parts it from the insulator on each side. That width was fitted to the far atoms' potentials in 58 charged states of such stacks with glasses, and in five with h-BN. Each cell is a periodic stack of 200 to 350 atoms or so, and a charge's images are corrected for in a model of layered dielectrics. Each charge has the lowest form that a search found near that site with the charge kept at the defect. Where a level lies outside the stack's gap, one of its charges is only metastable, and may lie several eV over a form that gives its carrier to the bands. A layer's band edges are calculated apart, in the same functional on a k-mesh, and lined up by the potential at its inner atoms. They are the bulk material's, and lack a thin layer's confinement, though a monolayer's are those of the lone sheet. A crystal's have r²SCAN's shift from spin–orbit coupling, which nothing else has, and a glass's lie in the tails of its bands. Against 10 measured levels of dangling bonds at Si and SiC under SiO₂, HSE06 was 0.58 eV off on average (28% of the gap). That failed our check, as it did no better between like cases than predicting no change. On Si its +1/0 levels were on average 0.31 eV too low (28%), and its 0/−1 levels 0.13 eV too high (12%). On SiC those of a C adatom over a second-layer C, which may not be the measured centre, were 2.01 eV too high (62%). Against 46 measured levels of main-group defects in bulk crystals, placed in the middle of such stacks' channels, HSE06 gave a value for 43, and was 0.13 eV off on average (7% of the gap). That missed our marks, but beat predicting no change between like cases. Against 24 measured levels of transition metals placed likewise, HSE06 was 0.18 eV off on average (13% of the gap). That passed our check. Against 9 measured levels in insulators, which are less surely assigned, HSE06 gave a value for 7, and was 0.54 eV off on average (8% of the insulator's calculated gap), mostly too low. That missed our marks, but beat predicting no change between like cases. Against 36 measured valence offsets at insulators, HSE06 was 0.73 eV off on average (36% of their size), mostly too low. That missed our marks, but beat predicting no change between like cases. HSE06's isotropic hyperfine couplings were a median of 22% from 9 measured ones. That missed our marks, but beat predicting no change between like cases. No vacancy was annealed. An ionic glass can close up around an ionised one, so charge +2 may reach lower forms, which would raise its levels. In two bulk cells of amorphous IGZO, anneals gained 0.5 to 0.9 eV, though much of that may have been the glass's own ageing."], "members": [{"member": "3.2 Å into the amorphous HfO₂ from interface 1, monolayer WS₂ under amorphous HfO₂ (at O166, which was bonded to three Hf)", "HSE06": 6.41, "HISS": 6.55, "r²SCAN": 6.61}, {"member": "4.2 Å into the amorphous HfO₂ from interface 1, monolayer WS₂ under amorphous HfO₂ (at O129, which was bonded to three Hf)", "HSE06": 6.21, "HISS": 6.4, "r²SCAN": 6.4}, {"member": "5.2 Å into the amorphous HfO₂ from interface 1, monolayer WS₂ under amorphous HfO₂ (at O172, which was bonded to four Hf)", "note": "In HSE06 these atoms have left their sites in the clean stack, by up to 1.7 Å: in charge +2, O132. The energies and levels of such a charge include that rearrangement. In HSE06's charge +2 the stack has rebonded well beyond the defect, and an atom over 5 Å away has moved by over 1 Å. Its energy and levels include that rearrangement. In HSE06's charge +2 the atoms that have moved or rebonded reach nearly or right across the cell, so that form may need its own periodic images. ", "HSE06": 6.2, "HISS": 6.41, "r²SCAN": 6.4}, {"member": "6.1 Å into the amorphous HfO₂ from interface 1, monolayer WS₂ under amorphous HfO₂ (at O159, which was bonded to three Hf)", "note": "In charge +2 the atoms ended in different forms in HSE06 and r²SCAN, so part of their difference is one of structure. In HSE06's charge +2 the stack has rebonded well beyond the defect, and an atom over 5 Å away has moved by over 1 Å. Its energy and levels include that rearrangement. In HSE06's charge +2 the atoms that have moved or rebonded reach nearly or right across the cell, so that form may need its own periodic images. ", "HSE06": 6.61, "HISS": 6.8, "r²SCAN": 6.78}], "agreement": {"margin": 0.05, "all methods": {"on_each_member's_sign": {"agree": 4, "disagree": 0}, "on_each_pair's_order": {"agree": 5, "disagree": 0, "too_close_to_tell": 1}}, "HISS against HSE06": {"on_each_member's_sign": {"agree": 4, "disagree": 0}, "on_each_pair's_order": {"agree": 5, "disagree": 0, "too_close_to_tell": 1}, "mean_difference": 0.182, "mean_absolute_difference_as_percent_of_the_mean_size": 2.9, "mean_absolute_difference_in_changes_between_members_as_percent_of_their_mean_size": 14.7}, "r²SCAN against HSE06": {"on_each_member's_sign": {"agree": 4, "disagree": 0}, "on_each_pair's_order": {"agree": 5, "disagree": 0, "too_close_to_tell": 1}, "mean_difference": 0.19, "mean_absolute_difference_as_percent_of_the_mean_size": 3.0, "mean_absolute_difference_in_changes_between_members_as_percent_of_their_mean_size": 7.0}}}, {"quantity": "the level +2/0, in eV over the valence edge of monolayer WS₂", "methods_and_checks": ["Plane-wave PAW DFT, with waves that fade out about a cutoff of 510 eV and end at 561, the one k-point (¼, ¼, ¼) and 0.01 eV of Gaussian smearing. The meta-GGA r²SCAN and the screened hybrid HSE06 each relaxed all the atoms, at a fixed lattice. In this stack r²SCAN has rVV10 and HSE06 has D3(BJ), and the others have no dispersion. In the model that corrects for periodic images, the sheet has its bulk crystal's permittivities over one layer's spacing, and a further 0.6 Å of vacuum, with smoothed edges, parts it from the insulator on each side. That width was fitted to the far atoms' potentials in 58 charged states of such stacks with glasses, and in five with h-BN. Each cell is a periodic stack of 200 to 350 atoms or so, and a charge's images are corrected for in a model of layered dielectrics. Each charge has the lowest form that a search found near that site with the charge kept at the defect. Where a level lies outside the stack's gap, one of its charges is only metastable, and may lie several eV over a form that gives its carrier to the bands. A layer's band edges are calculated apart, in the same functional on a k-mesh, and lined up by the potential at its inner atoms. They are the bulk material's, and lack a thin layer's confinement, though a monolayer's are those of the lone sheet. A crystal's have r²SCAN's shift from spin–orbit coupling, which nothing else has, and a glass's lie in the tails of its bands. Against 10 measured levels of dangling bonds at Si and SiC under SiO₂, HSE06 was 0.58 eV off on average (28% of the gap). That failed our check, as it did no better between like cases than predicting no change. On Si its +1/0 levels were on average 0.31 eV too low (28%), and its 0/−1 levels 0.13 eV too high (12%). On SiC those of a C adatom over a second-layer C, which may not be the measured centre, were 2.01 eV too high (62%). Against 46 measured levels of main-group defects in bulk crystals, placed in the middle of such stacks' channels, HSE06 gave a value for 43, and was 0.13 eV off on average (7% of the gap). That missed our marks, but beat predicting no change between like cases. Against 24 measured levels of transition metals placed likewise, HSE06 was 0.18 eV off on average (13% of the gap). That passed our check. Against 9 measured levels in insulators, which are less surely assigned, HSE06 gave a value for 7, and was 0.54 eV off on average (8% of the insulator's calculated gap), mostly too low. That missed our marks, but beat predicting no change between like cases. Against 36 measured valence offsets at insulators, HSE06 was 0.73 eV off on average (36% of their size), mostly too low. That missed our marks, but beat predicting no change between like cases. HSE06's isotropic hyperfine couplings were a median of 22% from 9 measured ones. That missed our marks, but beat predicting no change between like cases. No vacancy was annealed. An ionic glass can close up around an ionised one, so charge +2 may reach lower forms, which would raise its levels. In two bulk cells of amorphous IGZO, anneals gained 0.5 to 0.9 eV, though much of that may have been the glass's own ageing."], "members": [{"member": "4.2 Å into the amorphous HfO₂ from interface 1, monolayer WS₂ under amorphous HfO₂ (at O129, which was bonded to three Hf)", "HSE06": 2.29, "HISS": 2.46, "TASK": 2.42, "r²SCAN": 1.98}, {"member": "5.2 Å into the amorphous HfO₂ from interface 1, monolayer WS₂ under amorphous HfO₂ (at O172, which was bonded to four Hf)", "note": "In HSE06 these atoms have left their sites in the clean stack, by up to 1.7 Å: in charge +2, O132. The energies and levels of such a charge include that rearrangement. In HSE06's charge +2 the stack has rebonded well beyond the defect, and an atom over 5 Å away has moved by over 1 Å. Its energy and levels include that rearrangement. In HSE06's charge +2 the atoms that have moved or rebonded reach nearly or right across the cell, so that form may need its own periodic images. ", "HSE06": 2.99, "HISS": 3.2, "TASK": 3.34, "r²SCAN": 2.66}, {"member": "6.1 Å into the amorphous HfO₂ from interface 1, monolayer WS₂ under amorphous HfO₂ (at O159, which was bonded to three Hf)", "note": "In charge +2 the atoms ended in different forms in HSE06 and r²SCAN, so part of their difference is one of structure. In HSE06's charge +2 the stack has rebonded well beyond the defect, and an atom over 5 Å away has moved by over 1 Å. Its energy and levels include that rearrangement. In HSE06's charge +2 the atoms that have moved or rebonded reach nearly or right across the cell, so that form may need its own periodic images. ", "HSE06": 2.77, "HISS": 2.95, "TASK": 2.95, "r²SCAN": 2.37}], "agreement": {"margin": 0.05, "HISS against HSE06": {"on_each_member's_sign": {"agree": 3, "disagree": 0}, "on_each_pair's_order": {"agree": 3, "disagree": 0}, "mean_difference": 0.187, "mean_absolute_difference_as_percent_of_the_mean_size": 7.0, "mean_absolute_difference_in_changes_between_members_as_percent_of_their_mean_size": 5.7}, "TASK against HSE06": {"on_each_member's_sign": {"agree": 3, "disagree": 0}, "on_each_pair's_order": {"agree": 3, "disagree": 0}, "mean_difference": 0.22, "mean_absolute_difference_as_percent_of_the_mean_size": 8.2, "mean_absolute_difference_in_changes_between_members_as_percent_of_their_mean_size": 31.4}, "r²SCAN against HSE06": {"on_each_member's_sign": {"agree": 3, "disagree": 0}, "on_each_pair's_order": {"agree": 3, "disagree": 0}, "mean_difference": -0.347, "mean_absolute_difference_as_percent_of_the_mean_size": 12.9, "mean_absolute_difference_in_changes_between_members_as_percent_of_their_mean_size": 12.9}}}]}